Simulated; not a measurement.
{"material": "amorphous Pb₄₂Ge₂₅Bi₂₁Nb₁₂ oxide", "nominal_atomic_percent": {"Bi": 8.28, "Ge": 9.86, "Nb": 4.73, "O": 60.55, "Pb": 16.57}, "how_its_cells_were_made": "The learned potential PET-MAD-S 1.6 cooled 6 melts of about 102 atoms (starting temperature 3600 to 4200 K) at 80 to 92 K/ps, with its pressure corrected to DFT's, to 45% of their starting temperature, and then to 300 K in a few ps. VASP, in r²SCAN+rVV10 without spin, then relaxed each glass's atoms and volume at 0 K. Springs kept the hot anions from pairing. So fast a quench leaves more disorder than a real glass has, and the composition may really crystallise or unmix.", "cell": "Number 4 of 6. One cell's values scatter about the glass's.", "atoms_in_the_cell": {"Bi": 7, "Ge": 10, "Nb": 5, "O": 60, "Pb": 17}, "structure": {"method": "A learned potential's quench, last relaxed in r²SCAN+rVV10 by our DFT code.", "cubic_cell_side_angstrom": 11.946, "positions_angstrom": {"Bi": [[1.77, 1.28, 11.12], [9.18, 0.93, 6.14], [5.39, 0.68, 5.32], [10.81, 1.84, 2.5], [9.0, 8.49, 0.45], [3.38, 0.71, 8.24], [0.38, 10.24, 1.1]], "Ge": [[4.64, 7.32, 4.79], [0.78, 6.92, 0.59], [6.66, 11.5, 8.5], [6.73, 11.17, 11.47], [6.28, 9.24, 6.34], [4.06, 9.23, 2.22], [5.44, 8.49, 11.51], [0.53, 0.01, 6.89], [1.97, 5.73, 5.77], [8.46, 3.68, 4.09]], "Nb": [[8.14, 7.15, 4.12], [6.95, 2.11, 1.57], [3.5, 5.98, 10.92], [2.28, 2.32, 4.72], [11.02, 2.44, 8.97]], "O": [[1.05, 1.93, 3.42], [9.84, 6.39, 8.05], [1.92, 5.17, 10.3], [6.38, 3.41, 0.33], [8.69, 6.24, 2.63], [3.7, 8.31, 3.69], [10.14, 1.75, 10.34], [6.56, 9.81, 7.98], [1.02, 6.91, 4.97], [1.13, 5.65, 1.76], [2.12, 7.47, 11.59], [10.25, 10.3, 0.42], [4.77, 8.27, 6.27], [9.85, 7.57, 4.92], [6.08, 10.36, 5.04], [7.56, 8.06, 6.12], [9.12, 10.65, 5.62], [3.4, 3.31, 3.36], [3.92, 5.25, 0.6], [4.08, 2.46, 5.87], [9.34, 8.51, 10.3], [11.21, 4.27, 9.58], [5.72, 1.48, 2.84], [1.62, 4.04, 5.36], [6.3, 0.76, 0.2], [7.86, 2.28, 4.96], [8.38, 5.11, 5.12], [3.43, 2.48, 10.96], [11.32, 6.45, 11.59], [5.29, 10.19, 11.12], [6.11, 6.69, 4.13], [8.5, 5.48, 11.28], [3.34, 0.44, 4.26], [0.6, 10.01, 10.99], [2.62, 10.07, 1.74], [11.14, 0.58, 7.83], [4.82, 8.08, 1.16], [3.7, 5.88, 5.23], [0.26, 10.78, 5.63], [4.3, 11.43, 6.76], [10.3, 0.61, 4.04], [9.9, 2.95, 7.5], [6.99, 7.73, 11.49], [8.69, 1.56, 1.71], [2.81, 11.71, 10.18], [7.6, 10.2, 0.68], [7.69, 11.34, 9.97], [0.12, 8.2, 1.66], [1.01, 2.05, 9.3], [5.3, 0.36, 9.21], [4.42, 7.65, 10.37], [7.24, 0.55, 7.19], [5.13, 10.61, 2.45], [4.56, 4.96, 9.74], [1.84, 5.84, 7.5], [10.15, 3.53, 3.57], [1.8, 11.07, 7.77], [7.34, 3.77, 2.72], [1.45, 1.37, 6.25], [7.91, 8.73, 3.19]], "Pb": [[11.46, 6.32, 3.45], [3.78, 0.43, 2.03], [5.56, 2.81, 10.28], [11.87, 6.52, 9.28], [10.64, 10.35, 4.11], [2.69, 4.0, 8.53], [10.3, 4.41, 11.74], [2.37, 9.53, 9.78], [10.3, 10.61, 10.12], [2.38, 3.82, 1.4], [9.59, 8.69, 6.92], [2.74, 10.28, 5.43], [6.88, 5.63, 1.05], [7.97, 6.73, 9.46], [7.36, 10.85, 3.09], [10.33, 4.95, 6.47], [5.19, 4.0, 4.54]]}}, "density": {"method": "The volume that VASP's r²SCAN+rVV10 gave after the learned potential's quench.", "known_error": "It was 4% from the measured density (root mean square) in 45 oxide glasses and dense films.", "g_per_cm3": 6.95}, "thermal_conductivity": {"method": "Calculated by the harmonic theory of Allen and Feldman, in r²SCAN+rVV10 without spin, by our plane-wave PAW DFT code. That relaxed the cell's atoms again at its volume, to 0.003 eV/Å, and found its force constants by perturbation theory, at 500 eV and Γ. They were interpolated to 4×4×4 wavevectors, with the long-ranged forces of the Born charges. A mode's diffusivity sums its couplings to the others by the heat flux, and we gave that sum's delta function a Gaussian's standard deviation of 0.82 meV, which is four spacings of the lower half of the modes. The modes have Bose–Einstein statistics, and the structure is frozen at every temperature. Anharmonicity, the long free paths of sound waves, any electrons' heat and a film's interfaces are left out.", "known_error": "It usually reads low, and it failed its check on films. For about 55 bulk oxide glasses at room temperature, it gave a median 0.8 of the measured value, and 0.65 to 1.1 for eight in ten. About a quarter of those were measured as diffusivities, which we multiplied by our own heat capacities. For 19 oxide and nitride films the median was 0.8 too, but that range was 0.5 to 1.6, and it predicted the changes between one laboratory's films no better than assuming none. In–Zn and In–Ga–Zn oxides read 0.45 to 0.75, and no oxide of Hf or Zr could be checked. Other temperatures are nearly unchecked, and the cold values can be much lower still, as Si₃N₄'s was at 100 K.", "at_300_k_w_per_m_k": 0.411, "along_x_y_and_z_at_300_k_w_per_m_k": [0.4, 0.44, 0.394], "by_temperature_w_per_m_k": {"100 K": 0.245, "150 K": 0.312, "200 K": 0.358, "250 K": 0.389, "300 K": 0.411, "400 K": 0.439, "500 K": 0.454, "600 K": 0.464}}, "dielectric_response": {"method": "Perturbation theory in r²SCAN+rVV10 by our DFT code, on a shifted 2×2×2 mesh, with the ions' part from the harmonic modes at Γ. One soft mode can dominate that part in a cell.", "known_error": "These weren't themselves checked against measurements. In 356 oxide cells both constants were a median 2% above those of a method in VASP, whose static constant erred by about 25% against measured oxides. That one was 1.6 to 1.8 times too high for five of nine films with much La or Zr, and only 0.4 to 0.6 of the four highest measured constants, those of Nb₂O₅, SrTa₂O₆, LaLuO₃ and a bismuth borate.", "electronic_dielectric_constant": 4.47, "static_dielectric_constant": 19.8, "mean_born_charges_e": {"Bi": 3.89, "Ge": 3.56, "Nb": 5.49, "O": -2.34, "Pb": 2.96}}, "run_times": ["r²SCAN+rVV10 relaxation, perturbation theory with a field and Allen–Feldman sums in our DFT code (99 atoms): 1,006 s on 16 vCPUs (AMD EPYC)."]}